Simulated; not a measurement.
{"step": "CH3CH(CH3)NC(CH3)O* + O* → CH3C(CH3)NC(CH3)O* + OH*", "face": "Cu(111)", "about": "Part of a network of reactions for the thermal atomic layer deposition of Cu on itself. The slab was cut from the crystal at rev-vdW-DF2's lattice (a = 3.608 Å), and is 6.2 Å thick, with its lowest 50% of atoms held. In rev-vdW-DF2's tests of this slab with Cl, CO and an adatom, a finer k-mesh than the energies' moved an energy of adsorption by up to 0.02 eV (1.4%), a wider cell (where the site was the same) by 0.03 eV (2.2%), and more held layers by 0.04 eV (3.0%), where the percentages are of those energies' mean size.", "method": "Plane-wave PAW DFT in our DFT code. rev-vdW-DF2 made the structures and vibrations, from starts that learned potentials proposed, and r²SCAN+rVV10, optB88-vdW and RPBE are single points on those structures. optB88-vdW is close kin to rev-vdW-DF2, so their agreement shows little, and RPBE has no dispersion, so it binds large fragments too weakly. A star marks what is adsorbed. Each fragment is alone in its cell on a clean face, where a film that grows is crowded and rough. Energies are electronic, with no zero-point energy unless they say so. The slab is Cu64, with its lowest 32 atoms held, in a cell of 0.90 nm² by 25 Å, with a dipole correction. Its k-mesh is 2×2 shifted for structures and 4×4 shifted for energies, which are extrapolated from a Gaussian smearing of 0.2 eV. Each energy had a search for lower electronic states. rev-vdW-DF2's also tested for a magnet, and the other methods have spin only where it found one. Wavenumbers are with the slab held still, so by the reduced mass the stretch of a bond to one of its atoms is too low, by up to about half where that atom is much the lighter. Reactants and products are each at their lowest found, and apart, from runs that aren't among those timed here. Atoms count as bonded within 1.22 times the sum of their covalent radii plus 0.1 Å, and hollows of different stacking aren't told apart.", "search": "The learned potential PET-MAD began 18 scans and 40 guesses with the bonds half made, and refined the lowest, which it also tried at 24 other places. Another learned potential climbed from 32 copies of the lowest tops. DFT tried 4 of the lowest paths, and a lower one may exist. Moves between sites and conformers are taken to be faster than the step. One calculator jumped between all these structures, which is the likely cause of any warning on its trajectory's energy.", "known_errors": ["Against 15 barriers of small molecules on Ru, Rh, Ir and NiAl, derived from measurements (three are those of functionals that match molecular beams, one of them RPBE), the mean absolute error was 0.41 eV (46% of the mean size) in rev-vdW-DF2, 0.50 (55%) in r²SCAN+rVV10, 0.35 (39%) in optB88-vdW and 0.16 (18%) in RPBE. On average rev-vdW-DF2 put the 7 from the gas 0.56 eV (77%) too low, the 5 splittings on the surface 0.29 eV (31%) too low and the 3 recombinations 0.28 eV (22%) too high. In rev-vdW-DF2, 29 differences between them of over 0.2 eV (0.87 on average) were 58% off, and 86% had the right sign. So rev-vdW-DF2 missed our pass mark (0.2 eV and 25%, with differences under 50% off and 85% right in sign). RPBE met it. Trends between faces are barely tested. No measured case had a halogen, a precursor or a large ligand, or was on Mo or a silicide.", "A random 162 steps were searched again on PET-MAD alone, about three times as hard and from another seed. In rev-vdW-DF2 its top was over 0.1 eV lower (about 14% of a typical barrier) in 24, and that much higher in 11. Only 10 of the lower ones were converged saddles that lead to the products, and those were at most 0.5 eV lower.", "As a test of the program alone, VASP made r²SCAN+rVV10 single points on the same structures for 1099 steps of smaller fragments without spin. Its barriers differed from our DFT code's by a mean 0.004 eV (0.6% of their mean size), and by at most 0.03."], "outcome": "The top is a saddle that was converged on DFT's forces, with a negative curvature along its mode. DFT relaxations from its two sides gave the structures before and after it. Those could stop at 0.05 eV/Å, so either may be a shelf and no true minimum.", "top_above_the_reactants_eV": {"rev-vdW-DF2": 0.91, "r²SCAN+rVV10": 1.12, "optB88-vdW": 0.96, "RPBE": 0.83, "range": "0.29 eV, 30% of their mean size (0.21 eV without RPBE)"}, "reaction_energy_eV": {"rev-vdW-DF2": 0.29, "r²SCAN+rVV10": 0.26, "optB88-vdW": 0.36, "RPBE": 0.55, "range": "0.29 eV, 79% of their mean size (0.10 eV without RPBE)", "signs": "agree"}, "rates": {"about": "By transition-state theory, at kT/h over the highest in free energy of the top and the two sides, with no tunnelling, diffusion or count of equivalent paths. Where two fragments meet, a constant is per site, and is to be multiplied by both coverages. The adsorbate's atoms vibrate harmonically on a rigid slab, with imaginary modes and those under 50 cm⁻¹ raised to that, which understates the entropy of what is loosely bound.", "°C": [200, 300, 400], "forward": {"rev-vdW-DF2_zero_point_change_to_the_top_eV": -0.16, "rev-vdW-DF2_prefactor_over_the_top_at_300_°C_per_s": "5.0e+12", "log10_rate_constant_per_s": {"rev-vdW-DF2": [4.7, 6.1, 7.1], "r²SCAN+rVV10": [2.4, 4.3, 5.6], "optB88-vdW": [4.2, 5.7, 6.8], "RPBE": [5.6, 6.9, 7.8], "range": [3.2, 2.6, 2.2], "range_without_RPBE": [2.3, 1.8, 1.5]}}, "backward": {"rev-vdW-DF2_zero_point_change_to_the_top_eV": -0.1, "rev-vdW-DF2_prefactor_over_the_top_at_300_°C_per_s": "1.1e+13", "log10_rate_constant_per_s": {"rev-vdW-DF2": [7.4, 8.4, 9.1], "r²SCAN+rVV10": [4.8, 6.3, 7.3], "optB88-vdW": [7.7, 8.6, 9.3], "RPBE": [11.0, 11.4, 11.6], "range": [6.2, 5.1, 4.3], "range_without_RPBE": [2.9, 2.3, 2.0]}}}, "in_rev-vdW-DF2": {"apart": {"CH3CH(CH3)NC(CH3)O*": "O to 2 Cu; N to 1 Cu", "O*": "O to 3 Cu", "CH3C(CH3)NC(CH3)O*": "C to 1 Cu; N to 2 Cu; O to 1 Cu", "OH*": "O to 3 Cu"}, "along_the_path": {"before": {"eV_against_the_top_on_the_structures_mesh": -0.88, "parting_C8–H9_Å": 1.1, "forming_H9–O18_Å": 2.48, "bonded": "O to 1 Cu; N to 1 Cu; O to 3 Cu"}, "top": {"eV_against_the_top_on_the_structures_mesh": 0.0, "parting_C8–H9_Å": 1.48, "forming_H9–O18_Å": 1.1, "bonded": "O to 1 Cu; N to 1 Cu; O to 3 Cu"}, "after": {"eV_against_the_top_on_the_structures_mesh": -0.22, "parting_C8–H9_Å": 2.91, "forming_H9–O18_Å": 0.97, "bonded": "O to 1 Cu; O to 3 Cu"}}, "at_the_top": {"bonds_to_the_slab_Å": {"O6–Cu(s)": [1.96], "N7–Cu(s)": [2.06], "O18–Cu(s)": [1.96, 1.97, 2.05]}, "own_bonds_Å": {"C1–C5": 1.51, "C5–O6": 1.27, "C5–N7": 1.33, "N7–C8": 1.4, "C8–C10": 1.5, "C8–C14": 1.51}, "bader_charge_e": -1.15, "bader_charges_e": {"C1": 0.03, "C5": 1.29, "O6": -1.15, "N7": -1.17, "C8": 0.29, "C10": 0.02, "C14": 0.03, "O18": -1.04}, "work_function_eV": {"clean": 5.02, "with_it": 3.96}, "d_band_centre_of_the_bonded_atoms_when_clean_eV": -2.44, "largest_move_of_a_slab_atom_Å": 0.22, "wavenumbers_cm-1": "659i 40 52 87 114 128 149 154 181 194 211 237 277 304 316 344 438 462 515 546 587 714 807 875 913 953 997 1010 1030 1052 1069 1195 1221 1336 1341 1354 1357 1400 1401 1415 1421 1431 1440 1458 1512 2862 2897 2899 2960 2963 2997 3003 3028 3059", "structure_Å": "C1 0.00 0.00 4.24; H2 0.70 -0.72 4.68; H3 -1.01 -0.40 4.36; H4 0.09 0.95 4.78; C5 0.27 0.14 2.76; O6 -0.31 -0.73 2.03; N7 1.00 1.14 2.27; C8 1.79 1.98 3.06; H9 2.82 2.45 2.11; C10 1.20 3.32 3.40; H11 1.95 4.00 3.81; H12 0.76 3.79 2.50; H13 0.38 3.22 4.14; C14 2.79 1.36 4.01; H15 3.24 0.45 3.57; H16 2.34 1.08 4.98; H17 3.60 2.07 4.24; O18 3.44 2.75 1.25; Cu(s) -0.27 -0.87 0.07; Cu(s) 0.99 1.35 0.22; Cu(s) 3.58 1.25 -0.01; Cu(s) 2.22 3.63 -0.02; Cu(s) 4.89 3.60 0.07"}}, "run_times": ["a search for a fragment's poses with the learned potential PET-MAD (81 atoms): 797 s on 16 vCPUs (AMD EPYC).", "a search for a step's saddles with the learned potential PET-MAD (82 atoms): 891 s on 16 vCPUs (AMD EPYC).", "rev-vdW-DF2 search for a saddle and its ends in our DFT code, with the learned potential PET-MAD choosing the steps, 2 runs (82 atoms): 541 to 1,474 s each on 16 vCPUs (AMD EPYC, Intel Xeon).", "rev-vdW-DF2 relaxation of a slab in our DFT code (64 atoms): 33 s on 16 vCPUs (AMD EPYC).", "rev-vdW-DF2 single point on a slab in our DFT code, with a search for lower electronic states, 3 runs (64 to 82 atoms): 22 to 439 s each on 16 vCPUs (AMD EPYC, Intel Xeon).", "r²SCAN+rVV10 single point on a slab in our DFT code, with a search for lower electronic states, 2 runs (64 to 82 atoms): 210 to 291 s each on 16 vCPUs (AMD EPYC).", "optB88-vdW single point on a slab in our DFT code, with a search for lower electronic states, 2 runs (64 to 82 atoms): 73 to 198 s each on 16 vCPUs (Intel Xeon).", "RPBE single point on a slab in our DFT code, with a search for lower electronic states, 2 runs (64 to 82 atoms): 50 to 66 s each on 16 vCPUs (AMD EPYC).", "searches for saddles and their ends with a learned potential, and not DFT (82 atoms): 26 s on one shared H100.", "rev-vdW-DF2 force constants of an adsorbate by finite differences in our DFT code, 3 runs (82 atoms): 821 to 1,936 s each on 16 vCPUs (AMD EPYC, Intel Xeon)."]}